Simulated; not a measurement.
{"formula": "BaBi2CoO2(PO4)2", "space_group": "P2_1/c", "property": "effective masses", "method": {"name": "r²SCAN+U without spin–orbit coupling or phonons, as the bare bands' conductivity masses, averaged over each edge's carriers at 300 K", "program": "The DFT code and BoltzTraP2 26.3.1"}, "notes": ["A carrier's mass is the harmonic mean over directions.", "The distance to the next band is the least at one k-point, among the states within 0.1 eV of the edge.", "A density-of-states mass is that of one band with both spins which would hold as many carriers.", "Spin–orbit coupling on its heavy atoms can change the masses markedly.", "The moments are held in their order, which a real crystal may have lost at 300 K. Another order, even of nearly the same energy, can halve or double a heavy mass.", "Values are capped at 50 mₑ. A heavier mass is only rough, and the interpolation's noise can make it far too light.", "These masses can depend strongly on the U, and with the same U two codes differed by a quarter in one of our tests. Real carriers in such a crystal may hop as small polarons, which are left out.", "Coordinates of k are in the reciprocal axes of the conventional cell.", "The remaining notes are on the crystal's structure and ground state.", "In our tests on oxides, the gap in r²SCAN with a U missed measured ones by 0.5 eV on average, and was about as often too wide as too narrow.", "With spin–orbit coupling a gap in r²SCAN+U is usually too narrow, so it needn't be nearer the real one than the gap without.", "r²SCAN+U can choose the wrong magnetic order, or give one to a crystal that really has none."], "caution": "Some of these results are doubtful; see the notes after them.", "values": {"electron_mass_mₑ": 1.6, "electron_masses_by_direction_mₑ": {"along b": 0.71, "along c": 2.5, "normal to the bc plane": 49}, "electron_density_of_states_mass_mₑ": 1.9, "effective_density_of_conduction_states_at_300_K_per_cm3": 6.7e+19, "conduction_bottom_at": "zone-boundary point k = (0.5, 0, 0)", "distance_to_the_next_conduction_band_of_its_spin_eV": 0.0, "distance_to_the_conduction_bottom_of_the_other_spin_eV": 0.01, "hole_mass_mₑ": 16, "hole_masses_by_direction_mₑ": {"along b": 11, "along c": 12, "normal to the bc plane": "over 50"}, "hole_density_of_states_mass_mₑ": 5.7, "effective_density_of_valence_states_at_300_K_per_cm3": 3.5e+20, "valence_top_at": "zone-boundary point k = (0.5, 0, 0)", "distance_to_the_next_valence_band_of_its_spin_eV": 0.0, "distance_to_the_valence_top_of_the_other_spin_eV": 0.27}, "structure": {"cell": {"a": 12.096, "b": 5.46, "c": 13.83, "beta": 105.07}, "sites": [["Ba", "4e", 0.1096, 0.1863, 0.3736], ["Bi", "4e", 0.2318, 0.7354, 0.1574], ["Bi", "4e", 0.4672, 0.2088, 0.3211], ["Co", "4e", 0.3592, 0.2448, 0.0725], ["P", "4e", 0.0774, 0.2282, 0.1164], ["P", "4e", 0.3422, 0.7314, 0.4216], ["O", "4e", 0.036, 0.7319, 0.9599], ["O", "4e", 0.0767, 0.5095, 0.6776], ["O", "4e", 0.1021, 0.0578, 0.6946], ["O", "4e", 0.1805, 0.2145, 0.0696], ["O", "4e", 0.2591, 0.684, 0.8212], ["O", "4e", 0.3166, 0.0371, 0.9423], ["O", "4e", 0.3185, 0.597, 0.0028], ["O", "4e", 0.3883, 0.0266, 0.7003], ["O", "4e", 0.3941, 0.5242, 0.6842], ["O", "4e", 0.4657, 0.7386, 0.9147]], "relaxed_in": "r²SCAN+U (U = 2.3 eV on Co)", "starting_structure": "a calculated one from the Open Quantum Materials Database"}, "ground_state": {"method": "r²SCAN+U", "program": "dft", "energy_above_hull_meV_per_atom": 0, "magnetic_order": "ferromagnetic", "kind_of_order_is_decided_in_this_method": false}, "notes_on_the_results": {"notes": ["Holes, whose edge lies at the zone-boundary point k = (0.5, 0, 0): 10.7 mₑ along b, 11.5 along c and 110 normal to the bc plane, with a harmonic mean of 15.8. Their density-of-states mass, that of one band with both spins which would hold as many carriers as all their valleys do, is 5.74 mₑ. At the edge's own wavevector, the next band of its spin lies 0.08 eV lower. Among the states within 0.1 eV of the edge, that vertical distance falls to zero. The other spin's edge lies about 0.27 eV lower.", "The remaining notes are on the crystal's structure and ground state.", "The magnetic order is undecided, since the lowest states are too close to rank with confidence.", "The gap depends on the order: in r²SCAN+U and on the same k-points, another state, with opposed spins and no net moment, has a gap that is 0.08 eV wider.", "The ground state's band edges weren't searched for again with spin–orbit coupling, so its gap with that may be too wide."], "on_the_method": {"known_error": "We have no test on magnets or on bands as narrow as its holes', whose masses depend strongly on the functional and the U, and whose real carriers often hop as small polarons."}}, "run_times": {"this_property": ["r²SCAN+U single point with band energies, 9 runs (64 atoms, 48 k-points, spin-polarised): from 68 s (bands at 32 k-points) to 13 min (bands at 160 k-points) on 16 vCPUs, summing to 41 min.", "BoltzTraP2, band interpolation and Boltzmann transport (64 atoms, 21 bands, 386 irreducible k-points): 10 s on 4 vCPUs (Intel Xeon).", "Together these used 11 vCPU-hours."]}}